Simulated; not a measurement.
{"formula": "Y2Mo3O12", "space_group": "Pba2", "property": "large polarons", "method": {"name": "r²SCAN, by Fröhlich's model and Feynman's solution of it, from the band masses, the Born charges and the vibrations at Γ", "program": "dft", "known_error": "In our tests on six simple semiconductors and halides, the electrons' coupling lay within 20% of the value that follows from measurements in five (listed by Devreese, arXiv:cond-mat/0004497) and was half of it in CuCl (whose measured phonon we took from memory), and holes, edges of d or f bands and compounds of Pb, Bi or Po weren't tested."}, "notes": ["Masses are in electron masses, at the polar phonons' energy from each band edge, and α is the Fröhlich coupling. The model leaves out short-range forces, which can trap a carrier whatever its α.", "Here k is in the reciprocal vectors of the cell that is given.", "The remaining notes are on the crystal's structure and ground state.", "A real form can lie above another if it is made at high pressure or temperature. DFT can also misrank two forms, as r²SCAN puts rutile above anatase, and hcp Co above bcc.", "In a wide-gap oxide of Ti, V, Nb, Ta, Mo or W, the gap in r²SCAN is typically 0 to 15% below the measured edge of absorption, by our tests."], "caution": "Some of these results are doubtful; see the notes after them.", "values": {"electron_frohlich_coupling": 4.78, "electron_polaron_binding_meV": 290, "electron_polaron_mass_m_e": 8.7, "hole_frohlich_coupling": null, "hole_polaron_binding_meV": null, "hole_polaron_mass_m_e": null, "mean_longitudinal_polar_phonon_meV": 57}, "structure": {"cell": {"a": 10.319, "b": 10.353, "c": 10.601}, "sites": [["Y", "4c", 0.0067, 0.1876, 0], ["Y", "4c", 0.1878, 0.5038, 0.4744], ["Mo", "4c", 0.0026, 0.7937, 0.38], ["Mo", "4c", 0.205, 0.5119, 0.0936], ["Mo", "4c", 0.2422, 0.7563, 0.7368], ["O", "4c", 0.0065, 0.3726, 0.4284], ["O", "4c", 0.0224, 0.1951, 0.2166], ["O", "4c", 0.1188, 0.1168, 0.4566], ["O", "4c", 0.1141, 0.3854, 0.0278], ["O", "4c", 0.122, 0.8291, 0.8306], ["O", "4c", 0.1279, 0.9945, 0.0476], ["O", "4c", 0.1446, 0.1807, 0.837], ["O", "4c", 0.1546, 0.665, 0.0419], ["O", "4c", 0.1589, 0.8475, 0.4185], ["O", "4c", 0.1695, 0.6421, 0.6363], ["O", "4c", 0.1823, 0.3746, 0.6427], ["O", "4c", 0.1921, 0.5105, 0.2583]], "relaxed_in": "r²SCAN", "starting_structure": "a measured one from the Crystallography Open Database"}, "ground_state": {"method": "r²SCAN", "program": "dft", "energy_above_hull_meV_per_atom": 7, "magnetic_order": "none"}, "notes_on_the_results": {"notes": ["ε∞ is 3.25 and ε₀ is 8.33, and 1/ε∞ − 1/ε₀, as a mean over directions, is 0.187. The longitudinal polar modes that screen most lie between 30 and 122 meV. One mean stands for them only roughly.", "Electrons, at Γ: the conductivity mass is 2.3, and α uses ⟨√m⟩² = 2.4. Summed over the polar modes, α is 4.78, and with a mean phonon of 57 meV the length √(ħ/2mω) is 5.3 Å. The polaron is bound by 290 meV, and its mass is 8.7. So heavy a carrier, with so short a length, may really be a small polaron, which this model doesn't describe.", "Holes, at the zone-boundary point k = (0, 0.5, 0): their bands are flat in some direction, so they have no mass, and the model doesn't apply.", "The remaining notes are on the crystal's structure and ground state.", "The crystal lies 7 meV per atom above another structure of this formula, one built by analogy with a form of Sm₂Mo₃O₁₂, in space group C2/c."]}, "run_times": {"this_property": ["r²SCAN DFPT Γ-point phonons, permittivity and Born charges with their ground state (68 atoms, 3×3×3 k-mesh, further k-points of its own for the field's response): 20 min on 16 vCPUs (AMD EPYC).", "r²SCAN single point with band energies, 4 runs (68 atoms, 3×3×3 k-mesh): from 53 s (bands at 17 k-points) to 2.0 min (bands at 56 k-points) on 16 vCPUs (AMD EPYC), summing to 5.6 min.", "Together these used 6.8 vCPU-hours."]}}